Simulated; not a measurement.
{"formula": "BaGeO3", "space_group": "P2_12_12_1", "property": "core-level shift in X-ray photoemission", "of": {"line": "O 1s", "reference": "IrO₂, in space group 136"}, "method": {"name": "r²SCAN without spin–orbit coupling, with a core electron taken out of one atom in a supercell of 80 atoms, and the valence electrons relaxed (ΔSCF). Our own script subtracts the reference crystal's result", "program": "VASP 6.6.1, with our DFT code and pydefect 0.10.1 for a charged supercell's images", "known_error": "In our tests on 16 lines of oxides with a gap, 11 shifts were 0.4 to 1.5 eV above the measured ones, by 1.1 on average, and the others, which were Ti's and those of the narrow-gap Bi₂O₂Se, were up to 0.8 below them."}, "notes": ["The hole leaves the supercell charged. The screening part includes a correction of +0.59 eV for its periodic images, with the electrons' permittivity of 3.1 that our DFT code gives in r²SCAN.", "Counted from the valence band's top, as the known error's measurements of such crystals are too, a shift tells as much of that top as of the atom's charge. Counted from the Fermi level, as most spectra are, the line would lie higher by up to that top's real distance from the conduction band. The top is r²SCAN's, whose error differs between kinds of state, so a small shift between two crystals with unlike tops may be the functional's.", "The sites of O are numbered as the structure lists them, and a value without a site is the mean over its atoms.", "A positive shift is a higher binding energy than the reference's. The initial-state part is from the level's depth in the ground state, and the screening part is positive where the hole is screened less well than in the reference. Satellites, vibrations and surfaces are left out.", "The level's depth is from the crystal's own cell, and the screening part from two runs of the supercell with the same settings, with the hole and without. There the hole's atom is a species of its own, and the others may have softer PAW files.", "The reference was calculated at its measured structure.", "The remaining notes are on the crystal's structure and ground state.", "A real form can lie above another if it is made at high pressure or temperature. DFT can also misrank two forms, as r²SCAN puts rutile above anatase, and hcp Co above bcc.", "The gap in r²SCAN is typically 20 to 30% too narrow, by our tests."], "values": {"binding_energy_from_the_valence_band_top_eV": 528.24, "binding_energy_shift_eV": -1.76, "initial_state_part_eV": -3.78, "screening_part_eV": 2.02, "binding_energy_from_the_valence_band_top_by_site_eV": {"O1": 528.98, "O2": 527.84, "O3": 527.89}, "binding_energy_shift_by_site_eV": {"O1": -1.02, "O2": -2.16, "O3": -2.11}, "initial_state_part_by_site_eV": {"O1": -3.11, "O2": -4.15, "O3": -4.09}, "screening_part_by_site_eV": {"O1": 2.09, "O2": 1.98, "O3": 1.98}, "counted_from": "the valence band's top", "reference_counted_from": "the Fermi level"}, "structure": {"cell": {"a": 4.625, "b": 5.733, "c": 12.88}, "sites": [["Ba", "4a", 0.2239, 0.1832, 0.3606], ["Ge", "4a", 0.1745, 0.8072, 0.5761], ["O", "4a", 0.2096, 0.2864, 0.9491], ["O", "4a", 0.2371, 0.1025, 0.5884], ["O", "4a", 0.2446, 0.6154, 0.6757]], "relaxed_in": "r²SCAN", "starting_structure": "a calculated one from the Materials Project"}, "ground_state": {"method": "r²SCAN", "program": "our DFT code", "energy_above_hull_meV_per_atom": 15, "magnetic_order": "none"}, "notes_on_the_results": {"notes": ["The remaining notes are on the crystal's structure and ground state.", "The crystal lies 15 meV per atom above another structure of this formula, one from OQMD in space group C2/c."]}, "run_times": {"this_property": ["Our DFT code, r²SCAN DFPT permittivity and Born charges with their ground state (20 atoms, 24 k-points, 6×6×6 k-mesh for the field's response in a reduced basis): 5.8 min on 16 vCPUs (AMD EPYC).", "pydefect, image-charge correction: 3 s on 4 vCPUs (AMD EPYC).", "Its runs, timed or not, include those on its reference."]}}